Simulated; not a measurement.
{"material": "amorphous Ge₅₀Se₂₅Te₂₅", "nominal_atomic_percent": {"Ge": 50.0, "Se": 25.0, "Te": 25.0}, "how_its_cells_were_made": "A learned potential (a NEP) cooled 6 melts of about 100 atoms (starting temperature 1200 K) at 0.7 K/ps, under 0.3 GPa, and another, PET-MAD, annealed them. VASP, in r²SCAN+rVV10 without spin, then relaxed each glass's atoms and volume at 0 K. The melts were cooled under a load, which was chosen to bring six trial glasses near their measured densities. So fast a quench leaves more disorder than a real glass has, and the composition may really crystallise or unmix.", "cell": "Number 4 of 6. One cell's values scatter about the glass's.", "atoms_in_the_cell": {"Ge": 50, "Se": 25, "Te": 25}, "structure": {"method": "A learned potential's quench, last relaxed in r²SCAN+rVV10 by our DFT code.", "cubic_cell_side_angstrom": 14.002, "positions_angstrom": {"Ge": [[8.28, 7.98, 0.9], [9.31, 0.56, 9.08], [4.61, 11.81, 0.47], [6.6, 5.39, 7.29], [2.61, 1.79, 9.05], [12.54, 12.45, 12.66], [0.7, 8.17, 9.49], [8.39, 8.07, 4.55], [10.09, 2.45, 6.04], [10.9, 7.31, 7.99], [12.4, 5.71, 1.92], [0.89, 7.64, 13.08], [12.55, 1.98, 6.86], [4.75, 12.84, 10.04], [9.06, 8.64, 6.94], [5.53, 7.57, 7.86], [7.27, 11.5, 7.37], [4.38, 12.52, 5.06], [2.37, 8.8, 1.01], [3.97, 9.76, 10.58], [4.21, 9.26, 6.41], [7.41, 13.39, 2.03], [0.75, 3.82, 4.26], [9.05, 4.88, 12.08], [2.13, 8.4, 5.21], [3.52, 4.79, 5.22], [0.91, 11.88, 6.02], [10.36, 10.97, 1.15], [5.44, 1.97, 0.83], [1.7, 13.81, 2.67], [8.01, 1.82, 7.31], [7.62, 4.06, 3.52], [8.88, 13.07, 12.59], [5.94, 2.16, 10.64], [2.39, 0.54, 12.6], [13.61, 2.46, 0.39], [4.39, 5.21, 1.83], [13.13, 13.11, 2.63], [10.47, 4.86, 8.7], [11.14, 7.59, 11.79], [5.79, 8.51, 0.32], [12.5, 7.37, 6.08], [8.98, 13.35, 3.99], [8.04, 5.68, 5.31], [11.5, 10.62, 4.66], [2.56, 5.17, 9.57], [12.17, 0.59, 11.26], [2.01, 4.24, 2.08], [8.0, 5.42, 1.42], [0.1, 5.42, 6.11]], "Se": [[9.29, 10.92, 3.5], [7.81, 4.59, 9.17], [12.58, 3.56, 3.32], [5.03, 13.35, 2.56], [0.06, 9.31, 6.25], [5.65, 9.96, 12.37], [7.82, 1.38, 0.81], [3.87, 7.01, 13.98], [7.38, 8.87, 8.68], [10.49, 11.32, 11.94], [0.63, 6.15, 11.01], [10.24, 4.85, 5.97], [4.6, 9.76, 2.03], [5.0, 0.9, 8.6], [7.51, 13.73, 5.88], [11.37, 5.28, 11.21], [5.86, 10.41, 5.13], [4.78, 3.89, 7.14], [7.77, 11.6, 0.49], [2.19, 6.45, 6.8], [2.3, 11.39, 4.04], [0.39, 4.88, 0.35], [2.09, 1.98, 1.01], [12.92, 10.73, 2.53], [9.69, 10.95, 7.08]], "Te": [[2.96, 11.19, 7.75], [9.51, 2.17, 3.48], [5.31, 2.87, 3.5], [12.09, 13.9, 8.6], [11.26, 13.74, 0.77], [0.91, 1.47, 5.57], [11.98, 9.0, 9.71], [11.07, 7.82, 3.89], [8.52, 7.7, 12.14], [1.2, 7.28, 3.0], [10.25, 4.37, 0.52], [1.84, 12.35, 0.32], [12.38, 8.35, 13.89], [9.84, 1.91, 11.29], [13.4, 4.1, 8.28], [7.74, 12.65, 10.01], [13.98, 2.39, 11.64], [3.49, 3.27, 11.34], [5.21, 0.11, 12.46], [11.61, 13.59, 4.79], [1.91, 13.37, 10.13], [1.42, 9.86, 11.55], [4.48, 7.04, 10.22], [6.18, 4.43, 13.74], [5.03, 6.73, 4.02]]}}, "density": {"method": "The volume that VASP's r²SCAN+rVV10 gave after the learned potential's quench.", "known_error": "It was about 4% under the measured density in 32 chalcogenide glasses and films.", "g_per_cm3": 5.32}, "thermal_conductivity": {"method": "Calculated by the harmonic theory of Allen and Feldman, in r²SCAN+rVV10 without spin, by our plane-wave PAW DFT code. That relaxed the cell's atoms again at its volume, to 0.003 eV/Å, and found its force constants by perturbation theory, at 300 eV and Γ. They were interpolated to 4×4×4 wavevectors. The long-ranged forces of the Born charges are left out in this cell, where the filled and empty levels at that k-point, which may be a defect's, lie within 0.5 eV, and the levels there are smeared by 0.05 eV. A mode's diffusivity sums its couplings to the others by the heat flux, and we gave that sum's delta function a Gaussian's standard deviation of 0.38 meV, which is four spacings of the lower half of the modes. The modes have Bose–Einstein statistics, and the structure is frozen at every temperature. Anharmonicity, the long free paths of sound waves, any electrons' heat and a film's interfaces are left out.", "known_error": "It usually reads low, and it failed its check on changes. For about 35 chalcogenide glasses and films at room temperature, it gave a median of about 0.75 of the measured value, and 0.6 to 1.15 for eight in ten. Most bulk selenides read about 0.7, as did Ge₂Sb₂Te₅, the best-measured film, while one laboratory's films and two Te-rich glasses mostly read high. It followed the changes among bulk Ge–Ga–Se glasses, but among like tellurides it did worse than assuming none. Other temperatures are unchecked, and many such glasses soften or crystallise below 600 K.", "at_300_k_w_per_m_k": 0.202, "along_x_y_and_z_at_300_k_w_per_m_k": [0.203, 0.198, 0.204], "by_temperature_w_per_m_k": {"100 K": 0.183, "150 K": 0.194, "200 K": 0.199, "250 K": 0.201, "300 K": 0.202, "400 K": 0.203, "500 K": 0.204, "600 K": 0.204}}, "run_times": ["r²SCAN+rVV10 relaxation, perturbation theory and Allen–Feldman sums in our DFT code (100 atoms): 843 s on 16 vCPUs (AMD EPYC)."]}